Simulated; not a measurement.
{"property": "core-level binding energies and their shifts (XPS)", "surface": "hydroxylated α-Al₂O₃(0001), with 15.3 bridging OH per nm²", "species": "NbCl5 (niobium pentachloride), adsorbed whole. Its Nb is bonded to 1 O of the surface. It accepts 6 hydrogen bonds. Within the slab 1 Al–O bond opened.", "structure_from": "r²SCAN+rVV10 in our DFT code relaxed it, after a search with a learned potential. It's a structure in which the adsorbate stays whole, but not the lowest.", "series": ["Core levels after adsorption of compounds of Nb on hydroxylated α-Al₂O₃(0001), with 15.3 bridging OH per nm², changing the ligands", "Core levels after adsorption of the compounds MCl5 on hydroxylated α-Al₂O₃(0001), with 15.3 bridging OH per nm², changing the central atom M", "Core levels after adsorption of NbCl5 on hydroxylated crystalline oxides, changing the oxide", "Core levels after adsorption of NbCl5 on the metals, nitrides and oxides that meet in selective deposition, changing the surface", "Core levels after adsorption of NbCl5 on α-Al₂O₃(0001), changing how the surface is ended"], "slab": "The slab was cut from the bulk crystal, with 4 Al–O₃–Al layers, of which the lowest is held. Each outer Al was replaced by three H. Its back is bare and relaxed. Here its cell has 49 Al, 84 O, 21 H, Nb and 5 Cl in all, on 1.37 nm², which makes 0.73 of the added species per nm².", "definition": "A binding energy is the energy that takes one electron out of that atom's core shell, with the other electrons relaxed and the nuclei held, as in the main line of an X-ray photoelectron spectrum (XPS). It counts from the clean face's vacuum level, with the substrate's own lines held where they are on the clean face, as spectra are aligned in practice. A measured spectrum counts from the sample's Fermi level, and so lies several eV lower, so it's the distances between the lines here, the substrate's included, that compare with one. A shift is this line less the other, so that a positive one is a higher binding energy. Its initial-state part is the change in the depth of the shell's Kohn–Sham level without a hole, and its final-state part is the rest, which is negative where the hole is better screened. Satellites, multiplets and vibrations are left out.", "method": "Plane-wave PAW DFT in VASP 6.6.1, in r²SCAN, HSE06 and PBEsol, all on that one structure, with a cutoff of 450 eV, real-space projectors, Gaussian smearing of 0.05 eV, the Γ point, and the Coulomb kernel cut off across the vacuum. The PAW files are Al_GW, O, H, Nb_sv and Cl_GW. Each energy is the difference of two self-consistent total energies, with and without the hole (ΔSCF). The hole is spherical and has no spin, and the rest of the core is frozen. The runs have no spin. The electron leaves the slab. Our own classical correction turns the thin slab, with a hole in every cell, into a thick solid with one hole. It treats the hole as a charge in a layered dielectric (after Komsa and Pasquarello, Phys. Rev. Lett. 110, 095505, 2013), whose permittivity is the slab's own answer to a field in r²SCAN. With a hole the bands' fillings are held, with few or no empty bands, so VASP's warnings of too few bands and of their order are expected. The energy is minimised until a step gains under 3 meV, or for at most 16 steps (twice, if those still gain over 30), in PBEsol from the ground state's orbitals, and then in each other functional from the last one's. That aims at the state which grows out of the ground state, though where the hole pulls an empty level down, electrons can drift into it. Charges are Bader's, from critic2, and count the hole's own. They're only a rough guide to a shift, since a hole makes its atom's basin swell, and the border between two atoms of one element moves easily. So a species' gain of Bader electrons overstates what the hole draws from the slab, most of all where its atom is bonded to the surface. A bond here is a distance within about 0.4 Å of the sum of two covalent radii.", "scale": "The calculation gives only differences, so each functional is made to match one measured line of each element, which no shift depends on: Nb 3d5/2 at 202.3 eV from the Fermi level in niobium (as given by the X-Ray Data Booklet), with HSE06 made to match r²SCAN on NbCl5 gas instead; Cl 2p3/2 at 207.39 eV in HCl gas (as given by Beach, 1985); O 1s at 539.9 eV in H2O gas (as given by Ozaki et al., 2016); Al 2p3/2 at 72.7 eV from the Fermi level in aluminium (as given by Preobrajenski et al., 2021), with HSE06 made to match r²SCAN on AlCl3 gas instead. ", "known_errors": "Our lab check was on OH, water and small molecules on oxides, half of them on TiO₂. r²SCAN missed 14 measured shifts between two lines of one element in one sample by 0.30 eV on average, or 11% of their mean size (HSE06 by 0.31 eV and PBEsol by 0.29 eV), and by 1.1 at most, and had the right sign in 14 of the 14 of 0.2 eV or more. It missed 4 distances between lines of unlike elements by 0.34 eV on average, or 0.16% (HSE06 by 0.26 eV and PBEsol by 0.53 eV), and by 0.5 at most. That met our own marks. It had no case like this one, with such a species on this sort of substrate, so these values' errors may be larger. A transition metal's own line in a compound is less sure: r²SCAN missed 6 measured shifts of Ti, Cr, Fe and Co between gases by 0.45 eV on average, or 18% (HSE06 by 0.30 eV). The scale of Nb and Al is set in a metallic crystal, and carries over to other materials less well. On such scales r²SCAN's binding energies of gases were off from measurements by -0.1 to +0.1 eV for Sn, -1.2 to -0.3 eV for Ti, -1.1 to -0.3 eV for Cr, +0.3 to +0.4 eV for Fe and +0.2 to +0.9 eV for Co (at most 0.3%), and no other element was tested. A distance between such a line and another element's has that error too, and shifts between like compounds should be surer. On the molecules by which we chose the PAW files, r²SCAN's shifts differed on average from those of all-electron PySCF, whose whole core relaxes, by 0.12 eV for Nb (5%; 2 molecules; 0.08 eV in the final-state part alone), 0.09 eV for Cl (3%; 7 molecules; 0.03 eV in the final-state part alone), 0.03 eV for O (2%; 8 molecules; 0.05 eV in the final-state part alone) and 0.15 eV for Al (6%; 6 molecules; 0.09 eV in the final-state part alone). In tests on a few insulators and semiconductors, a line moved by 0.03 eV on average and 0.16 at most with the holes twice as far apart, at the same coverage (21 holes, in PBEsol); by 0.03 eV on average and 0.10 at most with a thicker slab (9 holes, in PBEsol); by 0.01 eV on average and 0.08 at most with a finer k-mesh (15 holes, in PBEsol); by 0.03 eV on average and 0.13 at most with a cutoff of 600 eV and exact projectors (9 holes, in r²SCAN). Between our thin slabs of one compound, the distance of the substrate's own lines from each other varies by up to about 0.4 eV (0.7 in SrTiO₃). No shift of a surface species from a free molecule was checked against measurements, and such a one also has the error of the face's vacuum level. The lines are for this coverage, and include the field of the species in the other cells. In three PBEsol tests outside metals, a quarter of the coverage moved a line by 0.14 to 0.37 eV, or 14 to 27% of the species' change to the vacuum level. A line also depends on its structure: bonds 0.02 Å shorter moved one molecule's Hf 4f by 0.22 eV.", "substrate": {"about": "Its own lines are of a hole on one atom near the clean slab's middle, which is only 4 Å under its outermost atoms, moved by their initial-state shifts to the mean of that element's atoms there.", "binding_energy_eV": {"Al 2p3/2": {"r²SCAN": 77.52, "HSE06": 77.42, "PBEsol": 77.28}, "O 1s": {"r²SCAN": 534.24, "HSE06": 534.16, "PBEsol": 534.34}}, "standard_deviation_of_those_atoms'_levels_in_r²SCAN_eV": {"Al": 0.13, "O": 0.04}, "electronic_permittivity_in_the_slab's_middle_in_r²SCAN": 3.2, "change_of_the_vacuum_level_from_the_clean_face's_in_r²SCAN_eV": 1.51}, "lines": [{"line": "Nb 3d5/2", "atom": "Nb1", "which_is": "Nb in NbCl5, bonded to 5 Cl, and to O of the surface", "atoms_like_it_with_itself": 1, "bond_lengths_ang": {"Cl": [2.32, 2.36, 2.36, 2.38, 2.4], "surface O": [2.05]}, "height_over_the_clean_face's_outermost_heavy_atom_ang": 2.8, "rerun": "So r²SCAN and HSE06 were run again from r²SCAN's own ground state, which stops sooner, with less of that transfer, and those are the values here. Where a transfer is real, the first value may be the better one. PBEsol's correction for the images takes the new dipole too. At first r²SCAN gave 211.82 eV.", "doubt": "Its energy was slow to settle, probably as electrons drifted into a level that the hole pulls down. So every functional's value may include some or all of that transfer, and a measured line may be split, or lie higher. ", "binding_energy_eV": {"r²SCAN": 212.12, "HSE06": 212.27, "PBEsol": 211.43}, "shifts": [{"from": "free NbCl5's Nb bonded to 5 Cl", "eV": {"r²SCAN": -2.59, "HSE06": -2.44, "PBEsol": -2.7}, "initial-state_part_in_r²SCAN_eV": -1.33, "final-state_part_in_r²SCAN_eV": -1.26}], "in_r²SCAN": {"bader_charge_without_and_with_the_hole_e": [2.51, 2.21], "species'_gain_of_bader_electrons_with_the_hole": 0.46, "correction_for_the_hole's_images_already_included_eV": 2.49}}, {"line": "Cl 2p3/2", "atom": "Cl2", "which_is": "Cl in NbCl5, bonded to Nb", "atoms_like_it_with_itself": 5, "bond_lengths_ang": {"Nb": [2.36]}, "hydrogen_bonds": ["accepted from O, 2.16 Å from the H"], "height_over_the_clean_face's_outermost_heavy_atom_ang": 2.8, "binding_energy_eV": {"r²SCAN": 203.1, "HSE06": 203.14, "PBEsol": 203.11}, "shifts": [{"from": "free NbCl5's Cl bonded to Nb (the mean of 5 such atoms, at 205.83 eV in r²SCAN, which lie from 205.43 to 206.10)", "eV": {"r²SCAN": -2.73, "HSE06": -2.74, "PBEsol": -2.73}, "initial-state_part_in_r²SCAN_eV": -1.88, "final-state_part_in_r²SCAN_eV": -0.85}], "in_r²SCAN": {"bader_charge_without_and_with_the_hole_e": [-0.55, 0.06], "species'_gain_of_bader_electrons_with_the_hole": 0.15, "range_of_the_like_atoms'_initial-state_shifts_from_this_one_eV": [-0.2, 0.1], "correction_for_the_hole's_images_already_included_eV": 2.57}}, {"line": "O 1s", "atom": "O3", "which_is": "surface O bonded to H and Al, and to Nb of the species", "atoms_like_it_with_itself": 1, "bond_lengths_ang": {"H": [1.0], "Al": [2.17], "species Nb": [2.05]}, "hydrogen_bonds": ["donated to O, 1.76 Å from the H"], "height_over_the_clean_face's_outermost_heavy_atom_ang": 0.8, "binding_energy_eV": {"r²SCAN": 535.75, "HSE06": 535.72, "PBEsol": 535.72}, "shifts": [{"from": "the substrate's own line", "eV": {"r²SCAN": 1.51, "HSE06": 1.56, "PBEsol": 1.38}, "initial-state_part_in_r²SCAN_eV": 2.0, "final-state_part_in_r²SCAN_eV": -0.49}], "in_r²SCAN": {"bader_charge_without_and_with_the_hole_e": [-1.33, -0.87], "correction_for_the_hole's_images_already_included_eV": 2.46}}, {"line": "Al 2p3/2", "atom": "Al4", "which_is": "surface Al bonded to 5 O", "atoms_like_it_with_itself": 1, "bond_lengths_ang": {"O": [1.78, 1.84, 1.85, 1.86, 1.91]}, "height_over_the_clean_face's_outermost_heavy_atom_ang": -1.4, "binding_energy_eV": {"r²SCAN": 77.95, "HSE06": 77.89, "PBEsol": 77.72}, "shifts": [{"from": "the substrate's own line", "eV": {"r²SCAN": 0.43, "HSE06": 0.47, "PBEsol": 0.44}, "initial-state_part_in_r²SCAN_eV": 0.3, "final-state_part_in_r²SCAN_eV": 0.13}], "in_r²SCAN": {"bader_charge_without_and_with_the_hole_e": [2.5, 2.96], "correction_for_the_hole's_images_already_included_eV": 2.23}}], "agreement_of_the_functionals": {"shifts_whose_sign_they_agree_on": 4, "shifts_whose_sign_they_disagree_on": 0, "their_mean_span": "0.12 eV, or 7% of the shifts' mean size"}, "clean_face's_top_atoms'_binding_energies_in_r²SCAN_eV": ["O bonded to H and 2 Al, 0.0 Å deep: 535.89", "Al bonded to 6 O, 0.9 Å deep: 77.47", "Al bonded to 6 O, 1.2 Å deep: 77.80", "O bonded to 4 Al, 2.2 Å deep: 534.48"], "structure": {"about": "In Å, with z along the outward normal. The atoms with lines are numbered, and the rest of the species and the slab's nearest atoms follow.", "cell_ang": [[12.576, 0.0, 0.0], [-6.288, 10.891, 0.0], [0.0, 0.0, 22.0]], "atoms": ["Nb1 0.00 0.00 0.00", "Cl2 0.96 2.16 0.02", "O3 0.07 0.01 -2.05", "Al4 -1.80 0.78 -4.21", "Cl -0.97 -2.15 0.09", "Cl -0.01 0.07 2.32", "Cl -2.20 0.95 -0.02", "Cl 2.18 -0.97 0.04", "H 0.87 0.54 -2.35", "O -3.32 1.20 -5.04", "O -1.24 -0.82 -4.92", "O -0.52 1.86 -5.01", "O -1.82 2.11 -2.92", "O -2.81 -0.21 -2.94", "H -0.86 -2.65 -1.98", "H 0.95 2.88 -2.01", "Al 0.14 -1.38 -3.70", "H 1.90 -1.76 -2.00", "H -1.79 1.94 -1.97", "H -2.71 0.07 -2.02", "H 2.94 0.35 -1.98", "O 1.69 -1.87 -2.93", "O 2.56 0.64 -2.81", "Al -4.41 0.22 -3.73", "Al -0.76 3.32 -3.73", "O -1.04 -2.45 -2.90", "O 0.78 2.86 -2.95", "O 1.20 -0.36 -4.90", "O -2.17 3.79 -4.99", "H -4.08 2.40 -2.82", "Al -3.50 2.84 -5.86", "O -4.10 -1.22 -4.99"]}, "run_times": ["the ground state of a slab in VASP, in PBEsol and then r²SCAN and then HSE06, with its answer to a field (160 atoms): 1,691 s on 16 vCPUs (Intel Xeon).", "a core hole of a slab in VASP, in PBEsol and then r²SCAN and then HSE06, 4 runs (160 atoms): 1,020 to 1,673 s each on 16 vCPUs (AMD EPYC, Intel Xeon).", "a core hole of a slab in VASP, in r²SCAN and then HSE06 (160 atoms): 2,759 s on 16 vCPUs (AMD EPYC)."]}